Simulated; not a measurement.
{"film": "densified amorphous SiO₂", "guest": "Ca", "method": "Plane-wave PAW DFT in our DFT code, at Γ, in fixed periodic cells with one added atom of the guest. Many starts were proposed by a learned potential, and r²SCAN found every structure here, with a cutoff of 330 eV, coarse grids and a held total spin. Energies are single points at those structures, with a free spin and the program's search for lower electronic states, in r²SCAN, r²SCAN+rVV10 and PBEsol at 570 eV, and in HSE06 and DD-PBE0 at 510 eV. (The cutoffs are smooth, and the program's warnings quote their upper ends, 10% higher.) Another method may prefer another site, spin or path than r²SCAN's. DD-PBE0 is PBE0 with 1/ε∞ of exact exchange, here 0.43. A full shell with a wide gap was tested for a magnetic state only in r²SCAN. There is no spin–orbit coupling, and no thermal or zero-point term. A cell's highest filled and lowest empty Kohn–Sham levels are given where they lie at the guest, shifted for its images, which can put them outside the gap.", "cells": "The film is modelled by 5 periodic cells, with no surface, which were chosen from 12 for a low energy and a wide gap. Each was built from chosen groups, with no dangling bond, by Wooten, Winer and Weaire's bond switching on our own rough springs, at a chosen 2.7 g/cm³, so its chemistry is assumed, and a deposited film has more defects. The learned potential PET-MAD-S 1.6 then relaxed each, with or without a brief anneal, and kept whichever of 40 or more local disturbances lowered it, and r²SCAN+rVV10 relaxed it to zero stress. This record uses 2 of them.", "check_against_measurements": "We found no measured energy of solution or charge level to check these against. Ten ions' bonds in silica, two silicate glasses and As₂Se₃ were a mean of 3.7% from those in X-ray absorption, and mostly too long, which missed our mark of 3%. The measured ions have compensating charges nearby, which these lack, and six are in a glass of another composition.", "known_errors": "Cells scatter by a median 0.14 eV, and in 10 trials another seed's first search moved the stablest energy by a mean of 0.15 eV (each about 6% of a typical one), and at worst by 0.65 eV. In cells four times as large, 9 energies at charge +1 moved by a mean of 0.02 eV (about 1%), 16 at +2 by 0.10 eV (2%), and 10 at higher charges by 0.25 eV (5%), and at worst by 0.53 eV. About a tenth of charged sites have a potential that is centred away from the guest, and can be further off. VASP's r²SCAN, at the same structures, differed from 21 energies of solution by a mean of 0.04 eV (1.5%). A search twice as hard found a site over 0.1 eV lower for 16 of 81 charges, and ended that much higher for 3. Real films have rarer and deeper sites, and other defects, than a few small cells do, and their density may differ.", "film_alone": {"atoms_in_a_cell": {"Si": 40, "O": 80}, "density_g_per_cm3": 2.57, "r²SCAN_permittivity_at_Γ_as_a_median_of_three_cells": {"static": 4.32, "optical": 2.33}, "gap_at_Γ_eV": {"r²SCAN": 6.37, "r²SCAN+rVV10": 6.26, "PBEsol": 5.62, "HSE06": 7.54, "DD-PBE0": 10.23}}, "definitions": "An energy of solution is that of moving one atom from its own crystal (fcc Ca, relaxed in each semilocal method on a dense mesh), or from the vacuum, to the lowest site found in a cell. Any electrons go to or from the middle of that method's gap. A real contact sets another Fermi level, and each eV higher adds the charge × 1 eV, so a negative energy needn't mean that the metal dissolves. A charge is the whole cell's, and needn't be the guest's oxidation state. Its images are corrected by Kumagai and Oba's scheme. Charges from 0 to +2 were tried. A learned potential relaxed over 100 starts in a cell, in its voids and its bonds, and at each charge r²SCAN relaxed the lowest few and some others. The guest replaces no atom, so a slow reaction with the film could end lower. A charge has values only if r²SCAN leaves no loose electron, hole or spin in the film in at least half of the cells, though the film's own bonds may take up or give a pair of electrons. A level under 0 or over the gap lies in a band. Two of the film's atoms count as bonded up to 0.33 Å over their covalent radii's sum, unless both are Si, Ge, B or P and they share two or more N, O or C neighbours. A bond is listed as broken or made only if their distance also changes by over 0.5 Å, and a metal's contacts with metals, Si or Ge aren't listed.", "stablest_charge_at_mid-gap": {"r²SCAN": "+2", "r²SCAN+rVV10": "+2", "PBEsol": "+2", "HSE06": "+2", "DD-PBE0": "+2"}, "its_mean_energy_of_solution_eV": {"from_its_crystal": {"r²SCAN": -2.44, "r²SCAN+rVV10": -2.71, "PBEsol": -2.37}, "from_the_free_atom": {"r²SCAN": -4.54, "r²SCAN+rVV10": -4.94, "PBEsol": -4.48, "HSE06": -4.52, "DD-PBE0": -5.16}}, "mean_charge_levels_over_the_valence_edge_eV": {"r²SCAN": {"+2/0": 4.05}, "r²SCAN+rVV10": {"+2/0": 4.04}, "PBEsol": {"+2/0": 3.63}, "HSE06": {"+2/0": 4.93}, "DD-PBE0": {"+2/0": 6.64}}, "methods_agree_on": {"the_stablest_charge": true, "the_sign_from_its_crystal": true, "the_sign_from_the_free_atom": true}, "by_charge": {"0": {"mean_from_its_crystal_eV": {"r²SCAN": -0.7, "r²SCAN+rVV10": -0.9, "PBEsol": -0.73}, "mean_from_the_free_atom_eV": {"r²SCAN": -2.81, "r²SCAN+rVV10": -3.13, "PBEsol": -2.83, "HSE06": -2.21, "DD-PBE0": -2.11}, "r²SCAN_lowest_sites": {"cell 1": {"from_its_crystal_eV": -0.62, "film's_bonds_changed": {"broken": {"Si–O": 1}}, "neighbours_Å": "O 2.04, O 2.39, O 2.39, O 2.43, O 2.56, O 2.72, O 2.81", "guest's_Bader_charge_e": 1.62, "cell's_moment_μB": 0, "highest_filled_level": {"over_the_film's_valence_edge_eV": 3.08, "share_on_the_guest": 0.0}}, "cell 2": {"from_its_crystal_eV": -0.79, "film's_bonds_changed": {"broken": {"Si–O": 1}}, "neighbours_Å": "O 2.09, O 2.30, O 2.54, O 2.62, O 2.63", "guest's_Bader_charge_e": 1.66, "cell's_moment_μB": 0, "highest_filled_level": {"over_the_film's_valence_edge_eV": 2.93, "share_on_the_guest": 0.01}, "atoms_within_3.6_Å_of_the_guest_xyz": "O 0.12 0.23 2.08; O 0.08 2.07 -1.00; O -2.32 1.04 -0.07; O -1.41 -0.70 -2.09; O 2.17 -1.31 0.70; O -1.58 -2.70 -0.34; Si -1.67 2.67 -0.51; Si -0.98 0.26 3.20; O -1.08 3.02 1.03; Si -2.41 -1.88 -1.47; O 0.26 -2.65 2.25; Si 1.80 -2.25 2.04"}}}, "+1": {"mean_from_its_crystal_eV": {"r²SCAN+rVV10": -1.3, "PBEsol": -0.9}, "mean_from_the_free_atom_eV": {"r²SCAN": -3.18, "r²SCAN+rVV10": -3.54, "PBEsol": -3.01, "HSE06": -2.76, "DD-PBE0": -3.03}, "r²SCAN_lowest_sites": {"cell 1": {"from_its_crystal_eV": -1.32, "charge_correction_in_that_eV": 0.45, "film's_bonds_changed": "none", "neighbours_Å": "O 2.24, O 2.37, O 2.44, O 2.58, O 2.64, O 2.64, O 2.69, O 2.70", "guest's_Bader_charge_e": 1.66, "cell's_moment_μB": 1.0, "guest's_Hirshfeld_moment_μB": 0.01, "atoms_within_3.6_Å_of_the_guest_xyz": "O -2.00 0.12 1.00; O 1.10 -1.78 -1.12; O -0.07 0.84 2.29; O 2.08 1.52 -0.06; O -1.63 1.38 -1.56; O -0.67 -1.68 1.93; O 2.41 -0.87 0.82; O -2.02 -1.38 -1.15; Si -1.32 -0.27 2.67; Si -2.96 -0.72 0.03; Si 2.28 -2.24 -0.07; O 0.27 3.08 -1.02; Si 3.26 0.47 0.36; Si -0.56 2.42 -2.23; Si 1.47 3.06 0.06; O 0.51 1.52 -3.07"}, "cell 2": {"charge_correction_in_that_eV": 0.45, "film's_bonds_changed": {"broken": {"Si–O": 1}}, "neighbours_Å": "O 2.08, O 2.41, O 2.49, O 2.60, O 2.89, O 2.94", "guest's_Bader_charge_e": 1.67, "cell's_moment_μB": 1.0, "guest's_Hirshfeld_moment_μB": 0.01, "highest_filled_level": {"over_the_film's_valence_edge_eV": 1.05, "share_on_the_guest": 0.0}, "lowest_empty_level": {"over_the_film's_valence_edge_eV": 3.82, "share_on_the_guest": 0.01}, "atoms_within_3.6_Å_of_the_guest_xyz": "O -0.12 0.60 1.98; O 2.04 -1.03 0.76; O -0.07 2.33 -0.87; O -1.54 -0.37 -2.06; O -2.51 1.42 -0.05; O -1.72 -2.36 -0.31; O 0.12 -2.29 2.28; Si -1.62 2.79 -0.32; Si -2.55 -1.55 -1.44; Si 1.68 -1.96 2.12; Si -1.12 0.61 3.20"}}}, "+2": {"mean_from_its_crystal_eV": {"r²SCAN": -2.44, "r²SCAN+rVV10": -2.71, "PBEsol": -2.37}, "mean_from_the_free_atom_eV": {"r²SCAN": -4.54, "r²SCAN+rVV10": -4.94, "PBEsol": -4.48, "HSE06": -4.52, "DD-PBE0": -5.16}, "r²SCAN_lowest_sites": {"cell 1": {"from_its_crystal_eV": -2.35, "charge_correction_in_that_eV": 1.59, "film's_bonds_changed": "none", "neighbours_Å": "O 2.24, O 2.35, O 2.41, O 2.46, O 2.51, O 2.54, O 2.56", "guest's_Bader_charge_e": 1.66, "cell's_moment_μB": 0, "atoms_within_3.6_Å_of_the_guest_xyz": "O -1.13 -0.37 -1.90; O 1.61 1.05 1.37; O -0.56 -2.34 0.11; O -2.10 0.39 1.22; O 2.41 -0.60 -0.33; O -1.04 2.32 0.06; O 0.87 1.22 -2.07; Si 2.74 -0.16 1.22; Si -1.78 2.00 1.48; Si -0.19 0.43 -3.04; O 1.22 -2.41 -1.75; O -0.58 1.92 2.58; Si -0.09 -3.20 -1.25; Si 1.04 2.08 2.57; Si -2.76 -0.78 -1.98; O 2.37 -1.42 2.15; Si -1.26 -2.93 1.52; Si 2.69 -1.95 -1.26"}, "cell 2": {"from_its_crystal_eV": -2.53, "charge_correction_in_that_eV": 1.58, "film's_bonds_changed": "none", "neighbours_Å": "O 2.35, O 2.41, O 2.42, O 2.42, O 2.45, O 2.60", "guest's_Bader_charge_e": 1.69, "cell's_moment_μB": 0, "atoms_within_3.6_Å_of_the_guest_xyz": "O -1.65 -1.50 0.74; O -2.27 0.37 -0.73; O 0.43 0.47 -2.33; O 1.95 -0.13 1.43; O -0.32 0.39 2.40; O 0.32 2.48 -0.74; Si 1.25 0.55 2.76; Si -2.98 -0.98 -0.11; O 3.01 -0.35 -0.85; Si 0.95 2.05 -2.22; O 0.44 -2.19 -2.26; Si 0.03 -0.92 -3.20; Si 3.26 -0.84 0.69"}}}}, "doubts": ["Some of these results are doubtful; see the notes after them."], "notes_on_the_results": {"doubts": ["At charge +1 in cell 1, in r²SCAN, r²SCAN+rVV10, PBEsol and HSE06, an electron lies in the film, away from the guest.", "At charge +1 in cell 1, in DD-PBE0, much of the spin lies in the film, away from the guest."]}, "run_times": ["the guest's starting places, by geometry alone, 2 runs: 11 to 13 s each on 4 vCPUs (AMD EPYC 9755).", "relaxations with a learned potential, and not DFT, 12 runs (121 atoms): 3 to 26 s each on one shared H100.", "relaxations at each charge, in r²SCAN at the searches' cutoff, in our DFT code, 2 runs (121 atoms): 38 to 58 s each on one H100.", "single points in r²SCAN, then r²SCAN+rVV10, then PBEsol, with the search for lower states, in our DFT code, 8 runs (120 to 121 atoms): 51 to 218 s each on 8 vCPUs (AMD EPYC, AMD EPYC 9755).", "single points in HSE06, then DD-PBE0, with the search for lower states, in our DFT code, 2 runs (120 atoms): 13 to 21 s each on one H200.", "single points in HSE06, then DD-PBE0, with the search for lower states, in our DFT code, 6 runs (121 atoms): 16 to 29 s each on one H100.", "relaxations of the film with the guest taken out, in r²SCAN at the searches' cutoff, in our DFT code, 2 runs (120 atoms): 289 to 325 s each on 4 vCPUs (AMD EPYC 9755).", "the free atom in r²SCAN, in our DFT code (1 atoms): 54 s on 8 vCPUs (AMD EPYC).", "the free atom in r²SCAN+rVV10, in our DFT code (1 atoms): 56 s on 8 vCPUs (AMD EPYC).", "the free atom in PBEsol, in our DFT code (1 atoms): 7 s on 8 vCPUs (AMD EPYC).", "the free atom in HSE06, in our DFT code (1 atoms): 33 s on 8 vCPUs (AMD EPYC).", "the free atom in DD-PBE0, in our DFT code (1 atoms): 63 s on 8 vCPUs (AMD EPYC 9755).", "the guest's own crystal, relaxed in r²SCAN, in our DFT code (1 atoms): 35 s on 8 vCPUs (AMD EPYC).", "the guest's own crystal, relaxed in r²SCAN+rVV10, in our DFT code (1 atoms): 47 s on 8 vCPUs (AMD EPYC).", "the guest's own crystal, relaxed in PBEsol, in our DFT code (1 atoms): 14 s on 8 vCPUs (AMD EPYC)."]}